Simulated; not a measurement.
{"formula": "FeCoSb6", "space_group": "C2/m", "property": "orbital make-up of the electronic states", "method": {"name": "r²SCAN, with Löwdin's projections of the states", "program": "our DFT code", "known_error": "In our tests on 61 crystals, our DFT code and VASP agreed within 0.05 eV on a centre and 1 point on a share nine times in ten, but another choice of orbitals often changes a share by 10 to 60% of itself, and typically moves a centre by 0.1 eV, or by 0.3 for an early metal's d and 0.7 for a metal's p."}, "notes": ["Our DFT code projects the states on free atoms' orbitals, made orthogonal by Löwdin's method, and our own script averages over energy, so counts and shares are approximate.", "A shell's centre is the mean energy of the middle 80% of its filled states, over all its element's atoms, and its marks are the means around their 10% and 90% points. Its count includes its share of the bonds, so a formally empty shell has one too.", "Energies are from the Fermi level, and states are counted down to −12 eV, or −17 for Sb 5s and Sb 5p. A shell may have gaps between its marks, so its centre is a mean and needn't be a level. Weight in a distant band can pull a mark far out, and the centre too.", "Densities of states are of both spins, and are converged to about 5%, except beside narrow peaks and in dips. Those at the Fermi level are averaged over about 0.1 eV, so beside a steep edge they take in its tail.", "The rest of the states lies in shells that aren't named, such as most elements' outer s, or in no orbital, as between the atoms. Most metals' empty p shells aren't projected on, so their neighbours' counts and shares take in part of that weight.", "These states are calculated without spin–orbit coupling, which would split Sb 5p.", "The remaining notes are on the crystal's structure and ground state.", "r²SCAN puts the magnetic metals Cr, Fe and Co too low in energy beside many of their compounds, so one that has been made can seem unstable, most of all where that element is among its competing phases.", "r²SCAN can give a metal moments that are too large, or that the real one lacks, and can choose the wrong order."], "caution": "The crystal's structure or ground state is in some doubt; see the notes after the results.", "structure": {"cell": {"a": 12.82, "b": 9.114, "c": 9.111, "beta": 134.62}, "sites": [["Fe", "4e", 0.25, 0.25, 0], ["Co", "4f", 0.25, 0.25, 0.5], ["Sb", "4i", 0.1592, 0, 0.8191], ["Sb", "4i", 0.1689, 0, 0.5119], ["Sb", "8j", 0.0017, 0.3418, 0.3375], ["Sb", "8j", 0.1581, 0.1641, 0.1604]], "relaxed_in": "r²SCAN", "starting_structure": "a calculated one from the Alexandria database"}, "values": {"filled_shells": {"Fe 3d": {"electrons_per_atom": 7.0, "centre_eV": -1.82, "lower_mark_eV": -3.5, "upper_mark_eV": -0.4}, "Co 3d": {"electrons_per_atom": 8.0, "centre_eV": -1.62, "lower_mark_eV": -3.2, "upper_mark_eV": -0.8}, "Sb 5s": {"electrons_per_atom": 1.7, "centre_eV": -9.2, "lower_mark_eV": -11.6, "upper_mark_eV": -4.9}, "Sb 5p": {"electrons_per_atom": 3.3, "centre_eV": -2.98, "lower_mark_eV": -7.2, "upper_mark_eV": -0.8}}, "states_at_the_fermi_level_per_eV_per_atom": 0.052, "mean_states_per_eV_per_atom_in_ranges_from_the_fermi_level": {"−1.5 to 0 eV": 1.01, "−0.3 to 0 eV": 0.41, "0 to 0.3 eV": 0.06, "0 to 1.5 eV": 0.36}, "shares_at_the_fermi_level_percent": {"Fe 3d": 46, "Sb 5p": 38, "Co 3d": 8, "Sb 5s": 3, "the rest": 4}, "states_at_the_fermi_level_per_eV_per_atom_of_its_element": {"Fe 3d": 0.19, "Co 3d": 0.035, "Sb 5s": 0.002, "Sb 5p": 0.026}}, "ground_state": {"method": "r²SCAN", "program": "our DFT code", "energy_above_hull_meV_per_atom": 26, "magnetic_order": "antiferromagnetic"}, "notes_on_the_results": {"notes": ["Within 1.5 eV of the Fermi level the density of states, per eV and atom and averaged over about 0.1 eV, is highest (1.59) at −1.45 eV. It stays above half of that from −2.83 to −0.33 eV, which reaches beyond those 1.5 eV. Within 1.5 eV of the Fermi level it is lowest (0.036) at +0.05 eV.", "The remaining notes are on the crystal's structure and ground state.", "The ground state's bands, in r²SCAN, touch or overlap only slightly, and that functional can close a real gap."]}, "run_times": {"this_property": ["Our DFT code, r²SCAN single point with density of states (32 atoms, 4×4×4 k-mesh, 8×8×8 k-mesh for the density of states, spin-polarised): 8.1 min on 16 vCPUs (AMD EPYC)."]}}